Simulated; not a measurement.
{"material": "amorphous SiO₂/largely crystalline HfO₂ with an oxide layer of 75% Th and 25% Ge", "family": "dipole layers between amorphous silica and largely crystalline hafnia", "design": {"dopant": "Ge", "codopant": "Th", "share": 75}, "added_cations_1e14_per_cm2": {"Ge": 1.81, "Th": 5.44}, "method": "Learned potentials made this structure. NEP89 quenched the two films, and PET-MAD relaxed them, and then, with every mass set to 25 u, melted the middle of the stack at 5000 K, held it at 3200 K for 4.5 ps, cooled it to 1400 K in 9 ps and then to 100 K, and relaxed it. r²SCAN at 500 eV (PAW, Γ point, dipole correction) then relaxed it for up to 12 steps, towards 0.12 eV/Å. Atoms tagged 0 stayed where the potentials put them, and those tagged 2 moved as one body. The undoped stacks' and crystalline oxides' values were calculated beforehand in the DFT code, with the same PAW files. A threshold shift is the vacuum step of a blank, which is the same stack with a layer of HfO₂, less this stack's.", "check_against_measurements": "This method missed its check: for six elements, differences between mean shifts were 0.32 V off, where 0.25 was allowed and predicting no change gives 0.44. That supports a large change's direction, and not its size. The other quantities are unchecked. No measured shift was compared for Ge. No measured shift was compared for Th.", "limits": "There is no silicon channel, gate metal or fixed charge, and the layer was put at the interface by hand. The potentials have no explicit long-range electrostatics. PET-MAD's energies favour large dipoles more than r²SCAN's do, so it probably exaggerates differences between layers. The slab's free faces can set its gap. The melt's height is fixed by an assumed volume for each oxide, which the added thickness mostly repeats.", "note": "This is one small glass. Its step scatters from glass to glass by 0.6 to 1.2 V, depending on the layer, so only the mean of many is a prediction. A state's shares are as the DFT code divides it among the atoms, and another division would give other shares.", "zero_of_the_shifts": "The blank only adds HfO₂ to HfO₂, which should shift nothing, yet its vacuum step lies 0.26 ± 0.05 V from that of the stack with no layer, for an unknown cause. So the zero of these shifts is unsure by about that much, and those from the blank were mostly more negative than the measured ones.", "threshold_shift_of_all_cells_V": {"mean": -0.305, "standard_error": 0.062, "cells": 126, "mean_from_the_stack_with_no_layer": -0.036}, "r2SCAN": {"vacuum_step_hafnia_less_silica_eV": -1.615, "slab_gap_eV": 4.256, "highest_filled_state_shares": {"Si": 0.0, "O": 0.94, "Hf": 0.01, "Th": 0.04, "Ge": 0.0}, "lowest_empty_state_shares": {"Si": 0.0, "O": 0.47, "Hf": 0.49, "Th": 0.04, "Ge": 0.0}, "threshold_shift_V": -0.218, "largest_force_left_eV_per_angstrom": 0.054, "dopants": {"Ge": {"effective_coordination_number": 3.98, "oxygen_bond_angstrom": 1.753, "share_of_its_oxygens_on_Si": 0.5, "share_of_its_oxygens_on_Hf": 0.25}, "Th": {"effective_coordination_number": 5.96, "oxygen_bond_angstrom": 2.359, "share_of_its_oxygens_on_Si": 0.39, "share_of_its_oxygens_on_Hf": 0.57}}, "Si_O_Si_bridges": 39, "oxygens_on_one_Si": 18, "O_O_bonds": 0}, "structure_from_the_learned_potentials": {"cell_angstrom": [10.5, 10.5, 30.0], "elements": "Si O O O O Si O Si O O O O O O O O Si O O O O Si Si O Si Si Si Si O O O O O O O O O Si O O O Si Si O O O Si O Si Si Si Si O O Si O O O O O O O Si Si O O Si Si O Si O O Hf O O O Hf O O Hf O Hf Hf Hf O O O Hf Hf Hf O O O O O O O O O O O Hf O Hf Hf O O O Hf Hf O Hf O Hf O O O O O Hf Hf O O O O O Hf O O O O Hf Hf O Hf O O O O O O O Hf Hf Th O Ge O O Th O Th Th O O O Th O O Th Ge O O O O O O O", "tags": "111110011001101000000000011101110111111111001001100110110110101100000001212111111121211212121212122122221121111111212222212221112212211122221222111111111111111111111111", "positions_angstrom": [[4.806, 10.007, 14.922], [7.984, 3.32, 10.21], [1.684, 8.725, 14.106], [5.695, 6.657, 12.907], [4.3, 0.149, 10.661], [8.188, 0.898, 7.001], [1.486, 5.811, 5.352], [4.124, 0.436, 12.249], [1.191, 6.464, 12.625], [5.612, 6.841, 7.348], [10.018, 4.666, 8.611], [8.238, 9.596, 13.255], [3.722, 0.245, 18.606], [2.063, 1.444, 7.972], [8.664, 8.998, 10.642], [3.98, 1.221, 6.023], [5.26, 0.381, 6.594], [0.76, 6.857, 7.667], [5.217, 0.581, 8.194], [10.128, 4.132, 6.105], [8.543, 2.496, 7.327], [6.962, 6.324, 8.147], [1.515, 7.2, 6.261], [6.756, 0.891, 6.189], [4.861, 9.972, 9.302], [2.084, 6.676, 11.257], [1.587, 9.792, 11.544], [9.66, 3.506, 13.417], [9.312, 0.175, 6.026], [4.623, 1.94, 12.624], [8.09, 5.821, 11.355], [3.599, 6.123, 11.361], [3.102, 7.544, 6.475], [2.104, 8.296, 11.192], [8.495, 0.992, 11.368], [4.872, 9.93, 13.274], [6.246, 9.356, 9.877], [1.334, 2.472, 18.881], [1.691, 10.474, 10.096], [10.275, 1.674, 9.545], [6.472, 5.42, 9.372], [9.193, 2.285, 10.659], [1.259, 4.335, 6.065], [4.125, 8.691, 8.609], [1.436, 5.896, 9.982], [7.865, 5.227, 7.281], [2.407, 1.551, 6.341], [10.194, 2.358, 18.826], [0.949, 7.282, 14.013], [0.943, 5.465, 8.488], [9.067, 4.085, 7.36], [7.724, 9.144, 9.311], [8.811, 2.494, 14.408], [0.387, 9.993, 7.891], [8.974, 10.029, 11.878], [9.918, 3.073, 11.875], [1.448, 0.438, 5.646], [0.078, 9.918, 12.096], [5.831, 4.411, 11.568], [7.754, 7.709, 8.58], [2.527, 0.215, 12.484], [8.077, 10.421, 8.346], [7.17, 4.704, 10.649], [4.794, 5.493, 12.263], [0.643, 8.482, 5.708], [5.111, 9.277, 6.269], [0.287, 9.986, 6.268], [4.492, 8.036, 7.153], [2.027, 2.975, 5.608], [0.948, 0.635, 8.892], [1.867, 4.512, 7.568], [9.616, 5.066, 16.296], [8.534, 9.554, 23.11], [8.145, 9.422, 17.013], [4.653, 9.547, 24.596], [5.913, 1.825, 18.922], [10.009, 0.676, 20.444], [3.307, 10.496, 15.408], [8.422, 0.624, 19.143], [2.291, 5.9, 19.345], [6.301, 7.544, 18.603], [4.882, 7.847, 20.427], [0.699, 0.793, 24.207], [2.241, 9.445, 19.045], [7.419, 0.805, 22.827], [8.763, 6.023, 21.002], [7.826, 2.501, 16.891], [5.951, 0.8, 24.22], [7.42, 5.835, 19.333], [3.291, 6.038, 23.116], [3.501, 9.484, 20.904], [1.844, 9.54, 24.634], [3.535, 7.658, 18.909], [4.653, 6.042, 24.598], [3.997, 4.611, 18.847], [1.846, 6.038, 24.634], [3.953, 2.527, 20.93], [7.099, 6.054, 24.648], [1.848, 2.539, 24.634], [0.801, 5.99, 20.78], [4.703, 4.298, 22.632], [0.702, 7.791, 24.211], [4.7, 0.795, 22.635], [0.7, 4.29, 24.21], [7.899, 4.261, 15.651], [0.711, 9.47, 20.488], [4.656, 2.55, 24.589], [3.517, 2.63, 15.228], [7.948, 2.623, 18.877], [10.176, 7.702, 20.537], [8.661, 4.787, 13.701], [4.697, 0.73, 20.23], [1.471, 9.175, 17.063], [10.114, 4.32, 20.544], [9.946, 0.805, 22.623], [6.752, 3.943, 19.989], [9.951, 7.799, 22.627], [4.704, 7.79, 22.638], [9.904, 9.554, 24.581], [5.95, 4.3, 24.222], [8.537, 6.054, 23.116], [5.086, 8.517, 15.486], [7.422, 7.802, 22.83], [7.099, 2.551, 24.642], [7.096, 9.552, 24.639], [8.758, 9.377, 20.868], [4.89, 4.342, 20.598], [6.019, 9.593, 20.163], [2.173, 0.79, 22.819], [9.905, 6.048, 24.589], [8.964, 4.54, 18.931], [8.535, 2.555, 23.111], [3.289, 9.541, 23.117], [3.547, 6.032, 21.018], [7.66, 9.219, 18.951], [6.023, 6.196, 20.745], [9.948, 4.302, 22.626], [2.177, 7.789, 22.826], [7.421, 4.307, 22.832], [2.173, 4.29, 22.821], [8.99, 2.539, 20.992], [9.907, 2.55, 24.583], [5.952, 7.798, 24.225], [3.289, 2.542, 23.112], [10.381, 7.043, 16.914], [6.642, 4.872, 17.476], [4.636, 3.071, 13.952], [3.954, 4.987, 16.299], [1.326, 5.42, 17.661], [1.779, 4.191, 15.75], [1.49, 1.031, 19.658], [4.801, 2.971, 17.162], [5.334, 6.685, 16.566], [2.246, 2.667, 17.573], [1.538, 6.464, 15.29], [1.503, 3.774, 19.89], [8.353, 0.453, 15.392], [1.02, 7.59, 18.942], [5.96, 0.533, 15.439], [7.858, 6.975, 13.212], [1.648, 9.919, 15.443], [0.143, 0.301, 15.327], [9.882, 7.463, 14.44], [0.627, 3.733, 14.005], [3.986, 4.593, 13.373], [7.163, 6.228, 15.294], [6.017, 3.423, 14.996], [8.874, 7.504, 18.898]]}, "structure_after_r2SCAN": {"cell_angstrom": [10.5, 10.5, 30.0], "elements": "Si O O O O Si O Si O O O O O O O O Si O O O O Si Si O Si Si Si Si O O O O O O O O O Si O O O Si Si O O O Si O Si Si Si Si O O Si O O O O O O O Si Si O O Si Si O Si O O Hf O O O Hf O O Hf O Hf Hf Hf O O O Hf Hf Hf O O O O O O O O O O O Hf O Hf Hf O O O Hf Hf O Hf O Hf O O O O O Hf Hf O O O O O Hf O O O O Hf Hf O Hf O O O O O O O Hf Hf Th O Ge O O Th O Th Th O O O Th O O Th Ge O O O O O O O", "tags": "111110011001101000000000011101110111111111001001100110110110101100000001212111111121211212121212122122221121111111212222212221112212211122221222111111111111111111111111", "positions_angstrom": [[4.997, 9.578, 14.961], [8.001, 3.162, 10.171], [1.966, 8.316, 14.102], [5.876, 6.381, 12.99], [4.226, -0.043, 10.677], [8.188, 0.898, 7.001], [1.486, 5.811, 5.352], [4.216, 0.212, 12.277], [1.307, 6.238, 12.503], [5.612, 6.841, 7.348], [10.018, 4.666, 8.611], [8.387, 9.33, 13.244], [4.219, -0.661, 18.46], [2.063, 1.444, 7.972], [8.74, 8.923, 10.572], [3.98, 1.221, 6.023], [5.26, 0.381, 6.594], [0.76, 6.857, 7.667], [5.217, 0.581, 8.194], [10.128, 4.132, 6.105], [8.543, 2.496, 7.327], [6.962, 6.324, 8.147], [1.515, 7.2, 6.261], [6.756, 0.891, 6.189], [4.861, 9.972, 9.302], [2.234, 6.577, 11.202], [1.672, 9.685, 11.527], [9.939, 3.147, 13.344], [9.312, 0.175, 6.026], [4.878, 1.692, 12.391], [8.214, 5.601, 11.352], [3.744, 6.019, 11.399], [3.102, 7.544, 6.475], [2.207, 8.198, 11.141], [8.581, 0.836, 11.396], [4.988, 9.724, 13.312], [6.272, 9.388, 9.875], [1.701, 1.567, 18.543], [1.659, 10.479, 10.131], [10.235, 1.615, 9.446], [6.539, 5.397, 9.389], [9.208, 2.135, 10.62], [1.259, 4.335, 6.065], [4.125, 8.691, 8.609], [1.58, 5.833, 9.924], [7.865, 5.227, 7.281], [2.407, 1.551, 6.341], [10.583, 1.334, 18.428], [1.22, 6.884, 13.976], [0.943, 5.465, 8.488], [9.067, 4.085, 7.36], [7.742, 9.142, 9.302], [9.153, 2.07, 14.33], [0.387, 9.993, 7.891], [9.073, 9.856, 11.86], [10.058, 2.877, 11.76], [1.448, 0.438, 5.646], [0.17, 9.719, 12.122], [5.91, 4.236, 11.511], [7.754, 7.709, 8.58], [2.616, 0.02, 12.558], [8.077, 10.421, 8.346], [7.239, 4.568, 10.602], [4.92, 5.315, 12.273], [0.643, 8.482, 5.708], [5.111, 9.277, 6.269], [0.287, 9.986, 6.268], [4.492, 8.036, 7.153], [2.027, 2.975, 5.608], [0.948, 0.635, 8.892], [1.867, 4.512, 7.568], [9.903, 4.494, 16.223], [9.088, 8.626, 22.934], [8.488, 8.748, 16.867], [5.207, 8.619, 24.42], [6.34, 0.987, 18.782], [10.482, -0.203, 20.257], [3.528, 10.043, 15.529], [8.798, -0.221, 19.078], [2.78, 4.977, 19.128], [6.765, 6.76, 18.484], [5.371, 6.95, 20.228], [1.253, -0.135, 24.031], [2.692, 8.621, 18.943], [7.972, -0.123, 22.651], [9.279, 5.148, 20.826], [8.04, 1.853, 16.757], [6.504, -0.128, 24.045], [7.892, 4.976, 19.118], [3.845, 5.11, 22.94], [3.98, 8.546, 20.733], [2.398, 8.612, 24.459], [4.068, 6.719, 18.648], [5.207, 5.114, 24.422], [4.412, 3.631, 18.69], [2.399, 5.11, 24.459], [4.414, 1.622, 20.8], [7.652, 5.126, 24.473], [2.402, 1.611, 24.458], [1.32, 5.098, 20.587], [5.257, 3.37, 22.457], [1.255, 6.863, 24.036], [5.253, -0.133, 22.459], [1.254, 3.363, 24.035], [8.192, 3.761, 15.568], [1.21, 8.624, 20.404], [5.21, 1.622, 24.414], [3.919, 2.072, 14.929], [8.399, 1.755, 18.735], [10.691, 6.836, 20.383], [8.945, 4.416, 13.659], [5.198, -0.147, 20.058], [1.763, 8.519, 17.02], [10.583, 3.486, 20.384], [10.5, -0.123, 22.447], [7.249, 3.083, 19.819], [10.504, 6.871, 22.452], [5.257, 6.862, 22.462], [10.457, 8.626, 24.405], [6.504, 3.372, 24.047], [9.09, 5.126, 22.94], [5.345, 8.075, 15.439], [7.975, 6.874, 22.654], [7.653, 1.624, 24.467], [7.65, 8.624, 24.464], [9.272, 8.488, 20.705], [5.365, 3.425, 20.402], [6.5, 8.729, 20.06], [2.726, -0.138, 22.643], [10.458, 5.12, 24.413], [9.432, 3.628, 18.766], [9.088, 1.627, 22.936], [3.843, 8.613, 22.942], [4.044, 5.12, 20.824], [8.107, 8.388, 18.803], [6.503, 5.297, 20.533], [10.502, 3.374, 22.451], [2.731, 6.861, 22.65], [7.975, 3.379, 22.656], [2.727, 3.362, 22.645], [9.562, 1.653, 20.801], [10.46, 1.622, 24.407], [6.506, 6.87, 24.049], [3.843, 1.614, 22.937], [10.787, 6.381, 16.825], [7.019, 4.261, 17.336], [4.987, 2.781, 13.73], [4.356, 4.326, 16.203], [1.742, 4.683, 17.452], [2.253, 3.602, 15.518], [1.931, 0.163, 19.402], [5.233, 2.062, 16.893], [5.578, 6.115, 16.502], [2.628, 1.83, 17.258], [1.884, 5.922, 15.108], [1.857, 2.857, 19.575], [8.678, -0.026, 15.371], [1.556, 6.776, 18.834], [6.095, 0.138, 15.582], [8.094, 6.599, 13.286], [1.901, 9.427, 15.489], [0.433, -0.152, 15.404], [10.182, 7.058, 14.501], [0.945, 3.314, 13.832], [4.169, 4.304, 13.346], [7.446, 5.754, 15.269], [6.398, 2.963, 14.736], [9.346, 6.68, 18.743]]}, "run_times": ["melt and quench of 2 cells with the learned potential PET-MAD, 64 runs (168 atoms): 3,576 to 6,918 s each on 4 vCPUs (AMD EPYC, Intel Xeon).", "r²SCAN relaxation, 127 runs (168 atoms): 183 to 1,219 s each on 16 vCPUs (AMD EPYC, Intel Xeon).", "HSE06 single point, 4 runs (168 atoms): 518 to 1,259 s each on 16 vCPUs (AMD EPYC, Intel Xeon)."]}